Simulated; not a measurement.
{"formula": "RbBO2", "space_group": "R-3c", "property": "Seebeck coefficient against doping and temperature", "of": {"carriers": "electrons"}, "method": {"name": "Boltzmann equation at a constant relaxation time, on r²SCAN's bands with spin–orbit coupling", "program": "The DFT code and BoltzTraP2 26.3.1", "known_error": "In our only tests with gaps over 1 eV in r²SCAN, on three oxides and TiCoSb, whose gaps reach 2.2 eV, it fell short of all 14 measured coefficients, typically by a third."}, "notes": ["BoltzTraP2 interpolated the bands from 55 k-points that symmetry leaves distinct, and misses further points near the edges by about 2 meV.", "Each mass is that of one parabolic band with as many electrons and the same conductivity or Seebeck coefficient.", "The values without an axis are for grains of all orientations side by side.", "While one sign of carrier conducts, the coefficient depends on how the relaxation time changes with energy, and not on its length. The second set of values has scattering in proportion to the density of states, which in doped crystals missed measurements by more, nearly always falling short, and sometimes had the wrong sign.", "The highest power factor is sought among the dopings of 10¹⁷ to 10²¹ per cm³ that give the coefficient the carriers' own sign, and leave the Fermi level within 0.5 eV of the gap.", "Doping only moves the Fermi level in the static crystal's bands, which is crude at 10²¹ per cm³. Phonon drag and polarons are left out, and whether the crystal can be so doped or so heated isn't calculated.", "The remaining notes are on the crystal's structure and ground state.", "The gap in r²SCAN is typically 20 to 30% too narrow, by our tests."], "caution": "Some of these results are doubtful; see the notes after them.", "values": {"net_doping_per_cm3": [1e+18, 1e+19, 1e+20, 1e+21], "seebeck_coefficient_microvolt_per_K": {"300 K": [-415, -224, -74, null], "600 K": [-506, -310, -133, null], "900 K": [-559, -362, -176, null]}, "seebeck_coefficient_with_scattering_by_density_of_states_microvolt_per_K": {"300 K": [-366, -180, -49, null], "600 K": [-457, -262, -94, null], "900 K": [-508, -312, -131, null]}, "seebeck_coefficient_by_axis_microvolt_per_K": {"a": {"300 K": [-415, -223, -73, null], "600 K": [-504, -308, -131, null], "900 K": [-556, -359, -172, null]}, "c": {"300 K": [-416, -224, -75, null], "600 K": [-507, -311, -135, null], "900 K": [-562, -366, -180, null]}}, "conductivity_over_relaxation_time_1e18_per_ohm_m_s": {"300 K": [0.052, 0.52, 5.0, null], "600 K": [0.051, 0.51, 4.9, null], "900 K": [0.049, 0.49, 4.8, null]}, "conductivity_over_relaxation_time_by_axis_1e18_per_ohm_m_s": {"a": {"300 K": [0.044, 0.44, 4.2, null], "600 K": [0.043, 0.42, 4.1, null], "900 K": [0.041, 0.41, 4.0, null]}, "c": {"300 K": [0.068, 0.68, 6.7, null], "600 K": [0.067, 0.67, 6.6, null], "900 K": [0.066, 0.66, 6.5, null]}}, "fermi_level_above_the_conduction_band_bottom_eV": {"300 K": [-0.06, 0.01, 0.14, null], "600 K": [-0.17, -0.05, 0.12, null], "900 K": [-0.31, -0.13, 0.09, null]}, "conductivity_mass_in_electron_masses": {"300 K": [0.54, 0.54, 0.56, null], "600 K": [0.56, 0.56, 0.57, null], "900 K": [0.57, 0.57, 0.59, null]}, "seebeck_mass_in_electron_masses": {"300 K": [0.54, 0.55, 0.55, null], "600 K": [0.55, 0.55, 0.55, null], "900 K": [0.55, 0.55, 0.56, null]}, "highest_power_factor_over_relaxation_time_1e10_W_per_m_K2_s": {"300 K": 3.1, "600 K": 8.7, "900 K": 16}, "doping_at_that_power_factor_per_cm3": {"300 K": 4e+19, "600 K": 1e+20, "900 K": 2e+20}, "seebeck_coefficient_at_that_power_factor_microvolt_per_K": {"300 K": -129, "600 K": -135, "900 K": -136}, "gap_of_these_bands_eV": 4.56}, "structure": {"cell": {"a": 13.178, "c": 7.719}, "sites": [["Rb", "18e", 0.4388, 0, 0.25], ["B", "18e", 0.1097, 0, 0.25], ["O", "18e", 0.2096, 0, 0.25], ["O", "18e", 0.8952, 0, 0.25]], "relaxed_in": "r²SCAN", "starting_structure": "a measured one from the Crystallography Open Database"}, "ground_state": {"method": "r²SCAN", "program": "dft", "energy_above_hull_meV_per_atom": 0, "magnetic_order": "none"}, "notes_on_the_results": {"notes": ["The bands have a gap of 4.56 eV, against a gap of 4.56 eV without spin–orbit coupling.", "Within 0.3 eV of their bottom, the conduction bands have minima at Γ (one valley).", "A null Seebeck coefficient at one doping is where the Fermi level would lie over 0.5 eV beyond the gap, which wasn't calculated."]}, "run_times": {"this_property": ["r²SCAN+SOC single point with band energies, 3 runs (24 atoms, 3×3×3 k-mesh): from 12 s (bands at 19 k-points) to 26 s (bands at 46 k-points) on 16 vCPUs, summing to 52 s.", "BoltzTraP2, band interpolation and Boltzmann transport (24 atoms, 13 bands, 55 irreducible k-points): 4 s on 4 vCPUs (Intel Xeon).", "BoltzTraP2, band interpolation and search for valleys (24 atoms, 13 bands, 55 irreducible k-points): 2 s on 4 vCPUs (Intel Xeon).", "Together these used 14 vCPU-minutes."]}}